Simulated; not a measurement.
{"formula": "Na5Tm4Si4O16F", "space_group": "I-4", "property": "band gap", "method": {"name": "HSE06, without phonons or spin–orbit coupling", "program": "our DFT code"}, "notes": ["HSE06's band edges were sought on its k-mesh, at points where the ground state's bands lie at or near their edges, and where its own levels pointed to a narrower gap. So a place that symmetry doesn't fix is usually taken from those bands, and is only rough.", "Real 4f levels can lie within the gap, and absorb light below it.", "Coordinates of k are in the reciprocal axes of the conventional cell.", "The remaining notes are on the crystal's structure and ground state.", "Tm is calculated as trivalent, with its 4f electrons held in the core, so their moment and levels are left out. Its PAW file is pslibrary's, regenerated with an added f projector that was set by agreement with VASP.", "Tm's empty 4f level may really lie below the conduction band, and narrow the gap."], "values": {"band_gap_eV": 6.77, "gap_type": "indirect", "valence_top_at": "near k = (0, 0, 0.17)", "conduction_bottom_at": "Γ", "least_direct_gap_eV": 6.82, "least_direct_gap_at": "Γ"}, "structure": {"cell": {"a": 11.402, "c": 5.354}, "sites": [["Na", "2a", 0, 0, 0], ["Na", "8g", 0.0894, 0.3949, 0.4917], ["Tm", "8g", 0.115, 0.8187, 0.4755], ["Si", "8g", 0.1045, 0.2468, 0.9883], ["O", "8g", 0.0329, 0.205, 0.7405], ["O", "8g", 0.0489, 0.1851, 0.2347], ["O", "8g", 0.1112, 0.3886, 0.0151], ["O", "8g", 0.204, 0.7617, 0.0724], ["F", "2b", 0, 0, 0.5]], "relaxed_in": "r²SCAN", "starting_structure": "a calculated one from the Materials Project"}, "ground_state": {"method": "r²SCAN", "program": "our DFT code", "energy_above_hull_meV_per_atom": 7, "band_gap_eV": 5.76, "magnetic_order_without_4f_moments": "none"}, "notes_on_the_results": {"notes": ["At their nearest, the two edges' k-points lie 0.20 Å⁻¹ apart."], "on_the_method": {"known_error": "In our tests on 19 crystals other than halides to which it gave over 6 eV, HSE06 missed the measured gap, mostly an edge of absorption, by 0.65 eV on average, and was usually too narrow."}}, "run_times": {"this_property": ["Our DFT code, HSE06 single point with band energies (30 atoms, 24 k-points, bands at 2 k-points): 1.9 min on 16 vCPUs (AMD EPYC)."]}}